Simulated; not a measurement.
{"formula": "CdZnGe2P4", "space_group": "I-4", "property": "quasiparticle band gap", "method": {"name": "G₀W₀ from r²SCAN, without phonons or spin–orbit coupling, but for the values that name the coupling", "program": "dft", "known_error": "In our tests on 44 semiconductors without heavy atoms, none an oxide, G₀W₀ from r²SCAN missed the measured band gap by 0.15 eV on average, and was more often too wide."}, "notes": ["For the gap with spin–orbit coupling, each band edge is moved as the coupling moves it in r²SCAN.", "The DFT code gives the quasiparticle levels, and our own scripts extrapolate them in plane waves and k-points and interpolate them onto a denser mesh of k-points.", "Coordinates of k are in the reciprocal axes of the conventional cell."], "caution": "Some of these results are doubtful; see the notes after them.", "structure": {"cell": {"a": 5.594, "c": 10.817}, "sites": [["Cd", "2a", 0, 0, 0], ["Zn", "2c", 0, 0.5, 0.25], ["Ge", "2b", 0, 0, 0.5], ["Ge", "2d", 0, 0.5, 0.75], ["P", "8g", 0.2311, 0.2379, 0.6302]], "relaxed_in": "r²SCAN", "starting_structure": "a calculated one from the Open Quantum Materials Database"}, "values": {"band_gap_eV": 1.88, "gap_type": "indirect, but nearly direct", "valence_top_at": "Γ", "conduction_bottom_at": "zone-boundary point k = (0.5, 0.5, 0)", "least_direct_gap_eV": 1.89, "least_direct_gap_at": "Γ", "numerical_error_eV": 0.05, "quasiparticle_weight_at_valence_top": 0.77, "quasiparticle_weight_at_conduction_bottom": 0.78, "gap_between_the_same_states_in_r²SCAN_eV": 1.36, "gap_between_the_same_states_with_bare_exchange_eV": 6.7, "band_gap_with_spin_orbit_eV": 1.87, "least_direct_gap_with_spin_orbit_eV": 1.88}, "ground_state": {"method": "r²SCAN", "program": "dft", "energy_above_hull_meV_per_atom": 12, "band_gap_eV": 1.36, "magnetic_order": "none"}, "notes_on_the_results": {"notes": ["Other k-points, in another valley or along a flat band, lie so near an edge in energy that whether the gap is direct is too close to tell. Taken at face value, the conduction band is 0.01 eV higher at Γ than at the zone-boundary point k = (0.5, 0.5, 0).", "On 108 k-points, with the screening and the empty bands cut off at 100 eV, G₀W₀'s gap is an unconverged 1.89 eV. Extrapolating the mesh, from 32 and 108 points, changes that by +0.01 eV. Extrapolating the basis, by runs with harder PAW files and cutoffs of up to 260 eV on a coarser mesh, and by a remainder that is fitted to higher cutoffs in small cells, changes it by −0.02 eV. The numerical error is about ±0.05 eV, mostly from the basis.", "Spin–orbit coupling changes r²SCAN's gap by under 0.02 eV."]}, "run_times": {"this_property": ["G₀W₀@r²SCAN quasiparticle energies with their ground state, 5 runs (8 atoms): from 9 s (4 k-points, 424 bands, 100 eV screening cutoff) to 63 s (4 k-points, 1,655 bands, 260 eV screening cutoff) on 4 vCPUs (AMD EPYC), summing to 2.5 min.", "G₀W₀@r²SCAN quasiparticle energies with their ground state (8 atoms, 108 k-points, 424 bands, 100 eV screening cutoff): 50 s on 16 vCPUs (AMD EPYC).", "r²SCAN single point with band energies (8 atoms, 4×4×4 k-mesh, bands at 23 k-points): 4 s on 4 vCPUs (AMD EPYC 9R45).", "r²SCAN+SOC single point with band energies (8 atoms, 4×4×4 k-mesh, with a search for the band edges over many further k-points): 3 s on one H100 GPU.", "Together these used 24 vCPU-minutes and 3 s of an H100."]}}